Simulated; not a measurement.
{"formula": "RhPdInSn", "space_group": "F-43m", "property": "relaxed structure and formation energy", "method": {"name": "r²SCAN", "program": "dft", "known_error": "On alloys and other crystals with few anions or none in our tests, it missed measured formation enthalpies by 0.05 eV per atom and volumes by 1.5% on average. Its competing phases and elements may have used any of our builds. Put on one zero, their energies agreed within 0.13 meV per atom in nine of ten, but about one magnetic run in fifty ended in another state."}, "notes": ["A learned potential took the relaxation's first steps, and DFT finished it. No distortion of lower symmetry was looked for, except any that an order of spins or orbitals brings, so the crystal may be unstable against one.", "The values with spin–orbit coupling rest on a further run, with no atom moved. All the others leave it out.", "The hull is built from a list of measured and predicted phases of these elements, in the same method. Most of those were relaxed by a learned potential and then loosely by DFT, which in a few left the potential's cell as it was.", "In our tests the cohesive energies of 22 transition metals missed by 0.4 eV per atom on average, and a compound carries its elements' errors in proportion.", "The states at the Fermi level are averaged over about 0.1 eV.", "Our list of phases has no other structure of this formula, so none was compared.", "r²SCAN puts grey tin, the reference for Sn, about 0.1 eV per atom too far below white tin, the metal (against the real difference in Mehl et al., arXiv:2010.07168). So a metal's formation energy can be about 0.1 eV too high for each Sn atom, as our fit to measured intermetallics also finds, with a wide scatter. That changes its energy above the hull only where elemental Sn is a competing phase."], "values": {"formation_energy_eV_per_atom": -0.412, "energy_above_hull_meV_per_atom": 118, "cohesive_energy_eV_per_atom": 4.21, "band_gap_eV": 0.0, "states_at_fermi_level_per_eV_per_atom": 0.43, "unenhanced_sommerfeld_coefficient_mJ_per_K2_per_mol_of_atoms": 1.02, "density_g_per_cm3": 10.66, "volume_Å3_per_atom": 17.25, "magnetic_order": "none", "formation_energy_with_spin_orbit_eV_per_atom": -0.407, "band_gap_with_spin_orbit_eV": 0.0, "states_at_fermi_level_with_spin_orbit_per_eV_per_atom": 0.44, "dimensions_of_bonding": 3, "is_polar": false, "nearest_neighbours_Å": {"Pd–In": 2.82, "Rh–In": 2.82, "Rh–Sn": 2.82}, "neighbours": {"Rh": "4 In at 2.82 Å, 4 Sn at 2.82 Å and 6 Pd at 3.26 Å", "Pd": "4 In at 2.82 Å, 4 Sn at 2.82 Å and 6 Rh at 3.26 Å", "In": "4 Pd at 2.82 Å, 4 Rh at 2.82 Å and 6 Sn at 3.26 Å", "Sn": "4 Rh at 2.82 Å, 4 Pd at 2.82 Å and 6 In at 3.26 Å"}, "lowest_mixture_of_other_formulas": [{"formula": "Rh3PdSn4", "space_group": "Pm", "share_of_atoms": 0.5, "formation_energy_eV_per_atom": -0.501, "structure_is_by_analogy": true}, {"formula": "Pd13In9", "space_group": "P-3m1", "share_of_atoms": 0.196, "formation_energy_eV_per_atom": -0.588, "structure_is_by_analogy": true}, {"formula": "Pd2In3", "space_group": "P-3m1", "share_of_atoms": 0.179, "formation_energy_eV_per_atom": -0.556, "structure_is_from": "the Materials Project"}, {"formula": "RhIn", "space_group": "Pm-3m", "share_of_atoms": 0.125, "formation_energy_eV_per_atom": -0.515, "structure_is_from": "the Materials Project"}], "energy_above_that_mixture_meV_per_atom": 118}, "structure": {"cell": {"a": 6.51}, "sites": [["Rh", "4a", 0, 0, 0], ["Pd", "4b", 0.5, 0.5, 0.5], ["In", "4c", 0.25, 0.25, 0.25], ["Sn", "4d", 0.75, 0.75, 0.75]], "relaxed_in": "r²SCAN", "before_relaxation": {"source": "a calculated one from the Alexandria database", "space_group": "F-43m", "cell": {"a": 6.572}, "sites": [["Rh", "4a", 0, 0, 0], ["Pd", "4b", 0.5, 0.5, 0.5], ["In", "4c", 0.25, 0.25, 0.25], ["Sn", "4d", 0.75, 0.75, 0.75]]}}, "notes_on_the_results": {"notes": ["The formation energy is relative to fcc Rh, fcc Pd (ferromagnetic in r²SCAN, unlike the real metal; the moments lower that metal by about 10 meV per Pd atom), tetragonal In and grey Sn.", "No lower state came from starting with parallel or opposed spins."]}, "run_times": {"relaxation_and_ground_state": ["The learned potential PET-MAD, first guess at the structure, which DFT may not use (4 atoms): 12 s on 4 vCPUs (AMD EPYC).", "r²SCAN single point, 7 runs: from 7 s (4 atoms, 8×8×8 k-mesh, light settings) to 29 s (8 atoms, 256 k-points, spin-polarised, light settings) on 4 vCPUs (Intel Xeon), summing to 1.7 min.", "r²SCAN relaxation, 2 runs (4 atoms, 4 steps): 10 s (8×8×8 k-mesh) and 26 s (15×15×15 k-mesh) on 4 vCPUs (Intel Xeon).", "r²SCAN single point with band energies (4 atoms, 9×9×9 k-mesh, bands at 108 k-points): 14 s on 4 vCPUs (Intel Xeon).", "r²SCAN single point with density of states (4 atoms, 2,000 k-points): 14 s on 4 vCPUs (Intel Xeon).", "r²SCAN+SOC single point with density of states (4 atoms, 2,000 k-points): 14 s on 16 vCPUs (Intel Xeon).", "Together these used 16 vCPU-minutes."]}}